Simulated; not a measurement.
{"material": "amorphous Ge₃₉Se₄₀Te₂₁", "nominal_atomic_percent": {"Ge": 39.0, "Se": 40.0, "Te": 21.0}, "how_its_cells_were_made": "A learned potential (a NEP) cooled 6 melts of about 100 atoms (starting temperature 1200 K) at 0.7 K/ps, under 0.3 GPa, and another, PET-MAD, annealed them. VASP, in r²SCAN+rVV10 without spin, then relaxed each glass's atoms and volume at 0 K. The melts were cooled under a load, which was chosen to bring six trial glasses near their measured densities. So fast a quench leaves more disorder than a real glass has, and the composition may really crystallise or unmix.", "cell": "Number 3 of 6. One cell's values scatter about the glass's.", "atoms_in_the_cell": {"Ge": 39, "Se": 40, "Te": 21}, "structure": {"method": "A learned potential's quench, last relaxed in r²SCAN+rVV10 by our DFT code.", "cubic_cell_side_angstrom": 14.524, "positions_angstrom": {"Ge": [[12.45, 12.8, 11.24], [9.56, 6.62, 11.12], [0.98, 3.18, 9.72], [4.89, 7.16, 9.26], [7.31, 7.98, 8.94], [10.52, 9.86, 9.37], [3.34, 4.48, 12.17], [1.54, 4.83, 0.95], [2.48, 7.75, 13.24], [1.53, 12.35, 5.8], [6.15, 1.39, 12.48], [11.19, 0.19, 14.01], [11.43, 8.68, 2.61], [4.16, 11.24, 8.04], [0.57, 11.57, 9.52], [8.77, 1.32, 6.06], [8.75, 9.96, 0.66], [7.75, 12.67, 7.43], [0.83, 14.39, 4.56], [4.58, 13.23, 0.1], [11.68, 0.69, 3.82], [4.65, 6.94, 1.74], [4.26, 3.31, 8.65], [11.87, 1.7, 10.84], [8.27, 6.35, 2.16], [9.55, 3.25, 12.42], [6.18, 12.28, 13.05], [2.41, 8.51, 5.89], [12.66, 6.14, 8.61], [5.43, 7.12, 4.11], [13.06, 6.68, 5.5], [10.67, 8.84, 7.03], [6.75, 3.09, 3.76], [8.11, 14.36, 4.25], [2.98, 11.53, 12.04], [2.91, 12.44, 2.48], [14.2, 3.25, 3.09], [1.25, 0.19, 11.06], [4.48, 5.43, 5.56]], "Se": [[2.31, 6.03, 6.08], [8.1, 12.18, 14.52], [3.38, 8.97, 8.29], [0.93, 2.53, 1.17], [8.5, 3.54, 5.28], [11.9, 2.8, 2.73], [4.46, 6.71, 12.43], [2.95, 12.54, 9.63], [0.45, 2.41, 11.87], [2.12, 1.31, 8.85], [8.88, 5.43, 13.07], [2.88, 0.09, 3.41], [2.28, 12.56, 0.18], [5.78, 5.37, 7.57], [7.41, 12.25, 5.09], [4.57, 9.16, 4.73], [7.79, 7.09, 4.34], [8.45, 5.84, 9.21], [0.19, 11.03, 7.17], [8.23, 8.98, 6.99], [6.33, 13.86, 11.27], [6.39, 0.87, 3.0], [14.1, 7.69, 7.58], [9.86, 3.04, 10.13], [7.28, 4.22, 1.69], [12.48, 10.46, 10.67], [10.9, 6.25, 6.95], [6.39, 11.32, 8.86], [3.92, 12.51, 6.06], [4.55, 3.24, 4.68], [8.22, 1.71, 13.66], [12.69, 8.99, 4.57], [5.26, 12.15, 2.13], [11.73, 2.67, 13.23], [3.94, 4.74, 1.12], [9.85, 14.23, 2.65], [12.68, 9.65, 0.85], [9.52, 10.13, 2.88], [13.85, 13.84, 9.52], [2.57, 4.99, 9.73]], "Te": [[0.75, 5.77, 13.16], [10.85, 6.21, 2.02], [10.2, 12.23, 8.22], [10.81, 9.32, 13.66], [1.25, 10.84, 3.62], [7.29, 0.64, 8.05], [11.3, 0.97, 6.4], [1.24, 9.49, 11.76], [0.46, 2.26, 5.42], [8.54, 9.09, 11.16], [10.17, 13.95, 11.54], [5.92, 3.47, 10.93], [0.1, 5.84, 2.89], [13.58, 13.43, 13.45], [13.36, 3.66, 8.29], [13.39, 13.37, 3.22], [12.15, 6.77, 11.07], [2.77, 8.6, 1.2], [4.36, 1.27, 14.35], [5.25, 10.07, 12.21], [6.99, 7.85, 0.33]]}}, "density": {"method": "The volume that VASP's r²SCAN+rVV10 gave after the learned potential's quench.", "known_error": "It was about 4% under the measured density in 32 chalcogenide glasses and films.", "g_per_cm3": 4.7}, "thermal_conductivity": {"method": "Calculated by the harmonic theory of Allen and Feldman, in r²SCAN+rVV10 without spin, by our plane-wave PAW DFT code. That relaxed the cell's atoms again at its volume, to 0.003 eV/Å, and found its force constants by perturbation theory, at 300 eV and Γ. They were interpolated to 4×4×4 wavevectors, with the long-ranged forces of the Born charges. A mode's diffusivity sums its couplings to the others by the heat flux, and we gave that sum's delta function a Gaussian's standard deviation of 0.37 meV, which is four spacings of the lower half of the modes. The modes have Bose–Einstein statistics, and the structure is frozen at every temperature. Anharmonicity, the long free paths of sound waves, any electrons' heat and a film's interfaces are left out.", "known_error": "It usually reads low, and it failed its check on changes. For about 35 chalcogenide glasses and films at room temperature, it gave a median of about 0.75 of the measured value, and 0.6 to 1.15 for eight in ten. Most bulk selenides read about 0.7, as did Ge₂Sb₂Te₅, the best-measured film, while one laboratory's films and two Te-rich glasses mostly read high. It followed the changes among bulk Ge–Ga–Se glasses, but among like tellurides it did worse than assuming none. Other temperatures are unchecked, and many such glasses soften or crystallise below 600 K.", "at_300_k_w_per_m_k": 0.15, "along_x_y_and_z_at_300_k_w_per_m_k": [0.152, 0.159, 0.139], "by_temperature_w_per_m_k": {"100 K": 0.136, "150 K": 0.144, "200 K": 0.147, "250 K": 0.149, "300 K": 0.15, "400 K": 0.151, "500 K": 0.152, "600 K": 0.152}}, "dielectric_response": {"method": "Perturbation theory in r²SCAN+rVV10 by our DFT code, on one shifted k-point, with the ions' part from the harmonic modes at Γ. One soft mode can dominate that part in a cell.", "known_error": "These weren't checked against measurements, and defect levels in a quenched cell's gap can inflate them. In 99 chalcogenide cells the electronic constant was a median 6% above that of a method in VASP, and the static one 9%. In this cell, the program warned that the k-points may be too few for this response.", "electronic_dielectric_constant": 10.0, "static_dielectric_constant": 15.6, "mean_born_charges_e": {"Ge": 2.19, "Se": -1.63, "Te": -0.97}}, "run_times": ["r²SCAN+rVV10 relaxation, perturbation theory with a field and Allen–Feldman sums in our DFT code (100 atoms): 1,307 s on 16 vCPUs (AMD EPYC)."]}